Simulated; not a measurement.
{"formula": "MnCo2NiGa4", "space_group": "R-3m", "property": "plasma frequency and Fermi velocity", "method": {"name": "r²SCAN", "program": "The DFT code and BoltzTraP2 26.3.1", "known_error": "In our tests on 28 metals, its plasma frequencies missed the measured ones by 13% in the median and were mostly too high, most of all in the magnets Fe and FeSn, at 1.7 and 2.6 times the measured."}, "notes": ["BoltzTraP2 interpolated the bands from 512 irreducible k-points. The sums over the Fermi surface are at 300 K, without spin–orbit coupling. The plasma frequency is Drude's, unscreened. All electrons are taken to have one mean free path λ, which isn't calculated. Correlations that make electrons heavier are left out.", "These are the figures of the magnetic order that is given, and can change much with that order.", "The remaining notes are on the crystal's structure and ground state.", "r²SCAN puts the magnetic metals Cr, Fe and Co too low in energy beside many of their compounds, so one that has been made can seem unstable, most of all where that element is among its competing phases.", "A non-collinear magnetic order, of which none was calculated, may be lower.", "r²SCAN can give a metal moments that are too large, or that the real one lacks, and can choose the wrong order."], "values": {"plasma_frequency_eV": 5.69, "rms_fermi_velocity_1e5_m_per_s": 7.43, "resistivity_times_mean_free_path_1e-16_ohm_m2": 12.5, "lowest_plasma_frequency_eV": 5.35, "highest_plasma_frequency_eV": 5.86, "resistivity_times_mean_free_path_along_best_axis_1e-16_ohm_m2": 11.6, "resistivity_times_mean_free_path_along_worst_axis_1e-16_ohm_m2": 14.8, "spin_polarisation_of_current_percent": 78}, "structure": {"cell": {"a": 4.11, "c": 20.354}, "sites": [["Mn", "3a", 0, 0, 0], ["Co", "6c", 0, 0, 0.2516], ["Ni", "3b", 0, 0, 0.5], ["Ga", "6c", 0, 0, 0.1282], ["Ga", "6c", 0, 0, 0.3792]], "relaxed_in": "r²SCAN", "starting_structure": "a calculated one from the Alexandria database"}, "ground_state": {"method": "r²SCAN", "program": "dft", "energy_above_hull_meV_per_atom": 102, "magnetic_order": "ferromagnetic"}, "notes_on_the_results": {"notes": ["The plasma frequency is 5.86 eV in the ab plane and 5.35 along c, with a root mean square of 5.69.", "The resistivity times λ is 11.6 × 10⁻¹⁶ Ω m² in the ab plane and 14.8 along c, with a harmonic mean of 12.5.", "The mean plasma frequency is 5.37 eV for the majority spin and 1.89 eV for the minority spin, which add in squares. In these sums the two spins have 0.15 and 0.13 states per eV and atom, with root-mean-square velocities of 9.47 and 3.66 × 10⁵ m/s. With one relaxation time, the current's spin polarisation is 78%, in favour of the majority spin."]}, "run_times": {"this_property": ["r²SCAN single point with band energies, 5 runs (8 atoms, 864 k-points, spin-polarised): from 16 s (bands at 98 k-points) to 53 s (bands at 320 k-points) on 16 vCPUs (Intel Xeon), summing to 2.4 min.", "BoltzTraP2, band interpolation and Boltzmann transport, 3 runs (8 atoms, 13 bands): from 23 s (512 irreducible k-points) to 37 s (213 irreducible k-points) on 4 vCPUs (Intel Xeon), summing to 89 s.", "Together these used 44 vCPU-minutes."]}}